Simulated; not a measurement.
{"formula": "Ca2ScIr4Ge3", "space_group": "P-4m2", "property": "electric field gradients and quadrupole couplings", "method": {"name": "r²SCAN", "program": "dft", "known_error": "These runs use's own PAW data, which differ from the ground state's."}, "notes": ["The gradients are for atoms at rest. Vzz is the tensor's principal value of largest size. A coupling is the size of eQVzz/h, for the isotope's tabulated quadrupole moment Q (Stone, IAEA, INDC(NDS)-0833, 2021). A site's number counts its element's sites in the structure's order.", "Spin–orbit coupling is left out, which can move the gradients at and beside Ir. In our tests it moved some heavy elements' by next to nothing, and Bi's in Bi₂Se₃ by over half."], "caution": "Some of these results are doubtful; see the notes after them.", "structure": {"cell": {"a": 4.129, "c": 10.85}, "sites": [["Ca", "2g", 0, 0.5, 0.2653], ["Sc", "1a", 0, 0, 0], ["Ir", "1c", 0.5, 0.5, 0.5], ["Ir", "1d", 0, 0, 0.5], ["Ir", "2g", 0, 0.5, 0.8534], ["Ge", "1b", 0.5, 0.5, 0], ["Ge", "2g", 0, 0.5, 0.6245]], "relaxed_in": "r²SCAN", "starting_structure": "a calculated one from the Alexandria database"}, "values": {"sites": {"Ca": {"Vzz_1e21_V_per_m2": 0.79, "asymmetry": 0.19, "isotope": "43Ca", "quadrupole_coupling_size_MHz": 0.778, "highest_NQR_line_MHz": 0.166}, "Sc": {"Vzz_1e21_V_per_m2": 1.01, "asymmetry": 0.0, "isotope": "45Sc", "quadrupole_coupling_size_MHz": 5.36, "highest_NQR_line_MHz": 1.15}, "Ir1": {"Vzz_1e21_V_per_m2": 20.5, "asymmetry": 0.0, "Vzz_axis": "along c", "isotope": "191Ir", "quadrupole_coupling_size_MHz": 404, "highest_NQR_line_MHz": 202}, "Ir2": {"Vzz_1e21_V_per_m2": 16.9, "asymmetry": 0.0, "Vzz_axis": "along c", "isotope": "191Ir", "quadrupole_coupling_size_MHz": 333, "highest_NQR_line_MHz": 167}, "Ir3": {"Vzz_1e21_V_per_m2": 32.4, "asymmetry": 0.85, "Vzz_axis": "at right angles to c", "isotope": "191Ir", "quadrupole_coupling_size_MHz": 639, "highest_NQR_line_MHz": 356}, "Ge1": {"Vzz_1e21_V_per_m2": 0.92, "asymmetry": 0.0, "isotope": "73Ge", "quadrupole_coupling_size_MHz": 4.36, "highest_NQR_line_MHz": 0.726}, "Ge2": {"Vzz_1e21_V_per_m2": -5.29, "asymmetry": 0.09, "isotope": "73Ge", "quadrupole_coupling_size_MHz": 25.1, "highest_NQR_line_MHz": 4.18}}}, "ground_state": {"method": "r²SCAN", "program": "dft", "energy_above_hull_meV_per_atom": 25, "magnetic_order": "none"}, "notes_on_the_results": {"notes": ["By Löwdin's projections in the DFT code, Ir1's d orbitals hold 8.13 electrons, and dxy + dx²−y² − (dxz + dyz)/2 − dz² is −0.21, with z along the axis of Vzz; Ir2's d orbitals hold 8.12 electrons, and dxy + dx²−y² − (dxz + dyz)/2 − dz² is −0.20, with z along the axis of Vzz; Ir3's d orbitals hold 8.24 electrons, and dxy + dx²−y² − (dxz + dyz)/2 − dz² is −0.15, with z along the axis of Vzz. These counts move charge from anions to cations, so they compare only between sites with like neighbours, and to about 0.03 electron. A positive imbalance makes Vzz more positive, but uneven p orbitals, which aren't counted, often outweigh it.", "The gradient at Ir1, Ir2 and Ir3 is less sure than the known error says.", "At Ca, Sc, Ge1 and Ge2, a coarser mesh of k-points may change the gradient by up to a quarter, or by 0.04 × 10²¹ V/m² where it is small.", "Where the asymmetry is near 1, Vzz's sign and axis say little."]}, "run_times": {"this_property": ["r²SCAN single point with electric field gradients (10 atoms, 2,250 k-points): 3.8 min on 4 vCPUs (Intel Xeon).", "r²SCAN single point with electric field gradients on a coarser k-mesh as a check (10 atoms, 968 k-points): 49 s on 4 vCPUs (Intel Xeon).", "r²SCAN single point (10 atoms, 486 k-points): 40 s on 4 vCPUs (AMD EPYC).", "Together these used 21 vCPU-minutes."]}}